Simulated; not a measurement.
{"formula": "C22H24O16Pr2", "space_group": "P-1", "property": "effective masses", "method": {"name": "r²SCAN+rVV10 without spin–orbit coupling or phonons, as the bare bands' conductivity masses, averaged over each edge's carriers at 300 K", "program": "Our DFT code and BoltzTraP2 26.3.1"}, "notes": ["A carrier's mass is the harmonic mean over directions.", "The distance to the next band is the least at one k-point, among the states within 0.1 eV of the edge.", "A density-of-states mass gives the effective density of states at 300 K, and can lie under the conductivity mass where a band isn't parabolic.", "Real 4f levels, which are left out, can lie within the gap, and then take the place of a band edge.", "Values are capped at 50 mₑ. A heavier mass is only rough, and the interpolation's noise can make it far too light.", "Coordinates of k are in the reciprocal axes of the conventional cell.", "The remaining notes are on the crystal's structure and ground state.", "Pr is calculated as trivalent, with its 4f electrons held in the core, so their moment and levels are left out. Its PAW file is pslibrary's, regenerated with an added f projector that was set by agreement with VASP.", "Pr's filled 4f level can really lie above the anions' bands, and narrow the gap greatly.", "The gap in r²SCAN+rVV10 is usually too narrow, unless a real 4f level lies inside it."], "caution": "Some of these results are doubtful; see the notes after them.", "structure": {"cell": {"a": 6.961, "b": 9.905, "c": 10.715, "alpha": 97.22, "beta": 110.5, "gamma": 105.23}, "sites": [["Pr", "2i", 0.2544, 0.4106, 0.0721], ["H", "2i", 0.0371, 0.6658, 0.6965], ["H", "2i", 0.1075, 0.8637, 0.01], ["H", "2i", 0.0336, 0.8644, 0.2906], ["H", "2i", 0.107, 0.3975, 0.5696], ["H", "2i", 0.1452, 0.5868, 0.4386], ["H", "2i", 0.2224, 0.7709, 0.1054], ["H", "2i", 0.1866, 0.831, 0.5276], ["H", "2i", 0.2919, 0.658, 0.6991], ["H", "2i", 0.2438, 0.1193, 0.9252], ["H", "2i", 0.431, 0.2384, 0.9079], ["H", "2i", 0.3621, 0.3194, 0.4451], ["H", "2i", 0.4138, 0.0417, 0.7229], ["C", "2i", 0.0145, 0.4721, 0.5649], ["C", "2i", 0.1053, 0.1249, 0.2148], ["C", "2i", 0.1345, 0.5956, 0.6961], ["C", "2i", 0.1365, 0.9563, 0.3768], ["C", "2i", 0.1737, 0.5367, 0.8221], ["C", "2i", 0.1878, 0.0941, 0.3532], ["C", "2i", 0.2224, 0.9381, 0.5094], ["C", "2i", 0.3205, 0.2123, 0.463], ["C", "2i", 0.3511, 0.0565, 0.6195], ["C", "2i", 0.3982, 0.1948, 0.5963], ["C", "2i", 0.4736, 0.6738, 0.2909], ["O", "2i", 0.075, 0.9523, 0.8774], ["O", "2i", 0.0363, 0.5157, 0.8764], ["O", "2i", 0.0884, 0.7939, 0.0667], ["O", "2i", 0.2264, 0.2376, 0.2016], ["O", "2i", 0.3505, 0.2176, 0.966], ["O", "2i", 0.3425, 0.5016, 0.8727], ["O", "2i", 0.4042, 0.6854, 0.1658], ["O", "2i", 0.4363, 0.5519, 0.3169]], "relaxed_in": "r²SCAN+rVV10", "starting_structure": "a measured one from the Crystallography Open Database"}, "values": {"electron_mass_mₑ": 12, "electron_masses_by_direction_mₑ": {"at 2° from a": 4.9, "at 5° from the normal to the ab plane": 34, "at 9° from the normal to the ac plane": "over 50"}, "electron_mass_within_layers_mₑ": 8.5, "electron_density_of_states_mass_mₑ": 8.6, "effective_density_of_conduction_states_at_300_K_per_cm3": 6.3e+20, "conduction_bottom_at": "zone-boundary point k = (0.5, 0, 0)", "distance_to_the_next_conduction_band_eV": 0.15, "hole_mass_mₑ": 7.9, "hole_masses_by_direction_mₑ": {"along a": 2.9, "at 19° from [101]": 38, "at 8° from the normal to the ac plane": "over 50"}, "hole_mass_within_layers_mₑ": 5.4, "hole_density_of_states_mass_mₑ": 7.8, "effective_density_of_valence_states_at_300_K_per_cm3": 5.5e+20, "valence_top_at": "zone-boundary point k = (0, 0.5, −0.5)", "distance_to_the_next_valence_band_eV": 0.13}, "ground_state": {"method": "r²SCAN+rVV10", "program": "our DFT code", "energy_above_hull_meV_per_atom": 113, "magnetic_order_without_4f_moments": "none"}, "notes_on_the_results": {"notes": ["Electrons, whose edge lies at the zone-boundary point k = (0.5, 0, 0): 4.86 mₑ at 2° from a, 33.6 at 5° from the normal to the ab plane and 76 at 9° from the normal to the ac plane, with a harmonic mean of 12.1. Within the layers the mass runs from 4.87 mₑ along a to 34.1 at 14° from the normal to the ab plane, with a harmonic mean of 8.52. Their density-of-states mass, with all bands and valleys, is 8.57 mₑ. At the edge's own wavevector, the next band lies 0.24 eV higher. Among the states within 0.1 eV of the edge, that vertical distance falls to about 0.15 eV.", "Holes, whose edge lies at the zone-boundary point k = (0, 0.5, −0.5): 2.88 mₑ along a, 38.2 at 19° from [101] and 240 at 8° from the normal to the ac plane, with a harmonic mean of 7.95. Within the layers the mass runs from 2.88 mₑ along a to 38.8 at 14° from the normal to the ab plane, with a harmonic mean of 5.36. Their density-of-states mass, with all bands and valleys, is 7.83 mₑ. At the edge's own wavevector, the next band lies 0.29 eV lower. Among the states within 0.1 eV of the edge, that vertical distance falls to about 0.13 eV.", "The remaining notes are on the crystal's structure and ground state.", "The crystal's relaxation moved far from the starting structure."], "on_the_method": {"known_error": "We have no test on bands as narrow as its electrons' and holes', whose masses depend strongly on the functional, and whose real carriers often hop as small polarons."}}, "run_times": {"this_property": ["Our DFT code, r²SCAN+rVV10 single point with band energies, 5 runs (64 atoms, 18 k-points): from 12 s (bands at 1 k-point) to 89 s (bands at 320 k-points) on 16 vCPUs (AMD EPYC), summing to 4.0 min.", "BoltzTraP2, band interpolation and Boltzmann transport (64 atoms, 7 bands, 308 irreducible k-points): 3 s on 4 vCPUs (AMD EPYC).", "Together these used 64 vCPU-minutes."]}}